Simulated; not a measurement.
{"formula": "NdCrO3", "space_group": "Pnma", "property": "orbital make-up of the electronic states", "method": {"name": "r²SCAN+U (U = 1 eV on Cr), with Löwdin's projections of the states", "program": "our DFT code", "known_error": "In our tests on eleven compounds of Cr to Ni, VASP's U, which acts on other orbitals than our DFT code's, gave the d states 1 to 9 points more of the valence edge, in one made the lowest empty state another band's, and moved the d states' centre up by up to 0.4 eV and the anion's p down by up to 0.6 in the five where those were compared, while another choice of orbitals often changes a share by 10 to 60% of itself."}, "notes": ["Our DFT code projects the states on free atoms' orbitals, made orthogonal by Löwdin's method, and our own script averages over energy, so counts and shares are approximate.", "A shell's centre is the mean energy of the middle 80% of its filled states, over all its element's atoms, and its marks are the means around their 10% and 90% points. Its count includes its share of the bonds, so a formally empty shell has one too.", "What a shell has below the lowest energy that is counted, as in the 2s bands of N, O and F, is left out, so its count can be short.", "Energies are from the valence-band top, and states are counted down to −12 eV. A shell may have gaps between its marks, so its centre is a mean and needn't be a level. Weight in a distant band can pull a mark far out, and the centre too.", "The U lowers the filled states of the shell that it acts on and raises the empty ones, so these figures depend on its size.", "The shares of the highest filled and the lowest empty state are means over any states that are degenerate with them. Those within 0.3 eV can differ, since a flatter band nearby can outweigh that state.", "The rest of the states lies in shells that aren't named, such as most elements' outer s, or in no orbital, as between the atoms. Most metals' empty p shells aren't projected on, so their neighbours' counts and shares take in part of that weight.", "The d shell of Nd is wide enough to take in part of the neighbours' states, so its weight in the filled states can be too high.", "The remaining notes are on the crystal's structure and ground state.", "Nd is calculated as trivalent, with its 4f electrons held in the core, so their moment and levels are left out. Its PAW file is pslibrary's, regenerated with an added f projector that was set by agreement with VASP.", "In our tests on oxides, the gap in r²SCAN with a U missed measured ones by 0.5 eV on average, and was about as often too wide as too narrow.", "r²SCAN+U can choose the wrong magnetic order, or give one to a crystal that really has none."], "structure": {"cell": {"a": 5.517, "b": 7.714, "c": 5.428}, "sites": [["Nd", "4c", 0.0456, 0.25, 0.4895], ["Cr", "4a", 0, 0, 0], ["O", "4c", 0.4816, 0.25, 0.5805], ["O", "8d", 0.2113, 0.543, 0.7105]], "relaxed_in": "r²SCAN+U (U = 1 eV on Cr)", "starting_structure": "a measured one from the Crystallography Open Database"}, "values": {"filled_shells": {"Nd 5d": {"electrons_per_atom": 1.2, "centre_eV": -3.67, "lower_mark_eV": -5.3, "upper_mark_eV": -1.4}, "Cr 3d": {"electrons_per_atom": 4.1, "centre_eV": -2.31, "lower_mark_eV": -4.9, "upper_mark_eV": -0.2}, "O 2p": {"electrons_per_atom": 5.0, "centre_eV": -3.22, "lower_mark_eV": -5.1, "upper_mark_eV": -1.3}}, "shares_within_0.3_eV_of_the_valence_band_top_percent": {"Cr 3d": 58, "O 2p": 37, "Nd 5d": 3, "the rest": 3}, "shares_within_0.3_eV_of_the_conduction_band_bottom_percent": {"Cr 3d": 81, "O 2p": 7, "Nd 5d": 2, "the rest": 10}, "shares_of_the_highest_filled_state_percent": {"Cr 3d": 56, "O 2p": 40, "Nd 5d": 2, "the rest": 2}, "shares_of_the_lowest_empty_state_percent": {"Cr 3d": 83, "O 2p": 4, "Nd 5d": 4, "the rest": 9}}, "ground_state": {"method": "r²SCAN+U", "program": "our DFT code", "energy_above_hull_meV_per_atom": 0, "magnetic_order_without_4f_moments": "antiferromagnetic"}, "run_times": {"this_property": ["Our DFT code, r²SCAN+U single point with density of states (20 atoms, 100 k-points, 800-point k-mesh for the density of states, spin-polarised): 79 s on 16 vCPUs (AMD EPYC)."]}}